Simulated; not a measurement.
{"formula": "Li4MnTiO6", "space_group": "C2", "property": "band gap", "method": {"name": "HSE06, without phonons or spin–orbit coupling", "program": "dft", "known_error": "In our tests on 44 magnetic insulators of 3d metals, HSE06 missed the measured gap, mostly an edge of absorption, by 0.7 eV on average, and was usually too wide."}, "notes": ["The least direct gap is taken within one spin.", "HSE06's band edges were sought on its k-mesh, at points where the ground state's bands lie at or near their edges, and where its own levels pointed to a narrower gap. So a place that symmetry doesn't fix is usually taken from those bands, and is only rough.", "Excitations within a partly filled d shell can absorb light far below this gap.", "Coordinates of k are in the reciprocal axes of the conventional cell.", "The remaining notes are on the crystal's structure and ground state.", "r²SCAN+U can choose the wrong magnetic order, or give one to a crystal that really has none."], "caution": "The crystal's structure or ground state is in some doubt; see the notes after the results.", "values": {"band_gap_eV": 4.07, "gap_type": "indirect", "valence_top_at": "zone-boundary point k = (0, 1, 0)", "conduction_bottom_at": "near k = (0.24, 1, 0.32)", "least_direct_gap_eV": 4.29, "least_direct_gap_at": "near k = (0.26, 1, −0.27)", "sizes_of_the_largest_moments_within_atomic_spheres_μB": {"Mn": 2.63}}, "structure": {"cell": {"a": 4.992, "b": 8.638, "c": 5.04, "beta": 109.43}, "sites": [["Li", "2a", 0, 0, 0], ["Li", "2a", 0, 0.321, 0], ["Li", "2a", 0, 0.6464, 0], ["Li", "2b", 0, 0.1584, 0.5], ["Mn", "2b", 0, 0.4907, 0.5], ["Ti", "2b", 0, 0.825, 0.5], ["O", "4c", 0.2193, 0.6544, 0.7297], ["O", "4c", 0.2405, 0.4815, 0.2749], ["O", "4c", 0.2483, 0.3387, 0.7261]], "relaxed_in": "r²SCAN+U (U = 1.7 eV on Mn and 1.4 eV on Ti)", "starting_structure": "a calculated one from the Open Quantum Materials Database"}, "ground_state": {"method": "r²SCAN+U", "program": "dft", "energy_above_hull_meV_per_atom": 6, "band_gap_eV": 2.89, "magnetic_order": "ferromagnetic", "kind_of_order_is_decided_in_this_method": false}, "notes_on_the_results": {"notes": ["Both edges belong to the majority spin.", "The remaining notes are on the crystal's structure and ground state.", "The magnetic order is undecided, since the lowest states are too close to rank with confidence.", "The gap depends on the order: in r²SCAN+U and on the same k-points, another state, with opposed spins and no net moment, has a gap that is 0.23 eV wider."]}, "run_times": {"this_property": ["HSE06 single point with band energies (12 atoms, 84 k-points, bands at 10 k-points, spin-polarised): 63 s on 16 vCPUs (Intel Xeon)."]}}